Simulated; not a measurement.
{"formula": "C17H11AuClN5Pt", "space_group": "Cmc2_1", "property": "relaxed structure and formation energy", "method": {"name": "r²SCAN+rVV10", "program": "dft", "known_error": "On molecular and organic crystals with hydrogen in our tests, none with a Hubbard U, it put 14 formation energies 0.1 eV per atom below their measured enthalpies, and made volumes 5% too small, on average. Its competing phases and elements may have used any of our builds. Put on one zero, their energies agreed within 0.13 meV per atom in nine of ten, but about one magnetic run in fifty ended in another state."}, "notes": ["The values with spin–orbit coupling rest on a further run, with no atom moved. All the others leave it out.", "The hull is built from a list of measured and predicted phases of these elements, in the same method. Most of those were relaxed by a learned potential and then loosely by DFT, which in a few left the potential's cell as it was.", "In our tests the cohesive energies of 22 transition metals missed by 0.4 eV per atom on average, and a compound carries its elements' errors in proportion.", "The formation energy leaves out zero-point energy, which matters with so much hydrogen.", "The cohesive energy is relative to free atoms, and not to free molecules.", "An organic compound can lie far above the hull and still keep, since its bonds change only over high barriers.", "The groups are judged by their atoms' distances, and leave out bonds to metals.", "A label such as C1 counts that element's sites, in the structure's order.", "Our list of phases has no other structure of this formula, so none was compared.", "With spin–orbit coupling a gap in r²SCAN+rVV10 is usually too narrow, so it needn't be nearer the real one than the gap without."], "caution": "Some of these results are doubtful; see the notes after them.", "structure": {"cell": {"a": 6.308, "b": 13.207, "c": 19.86}, "sites": [["Pt", "4a", 0, 0.1423, 0.0012], ["Au", "4a", 0, 0.2971, 0.4756], ["C", "4a", 0, 0.003, 0.6197], ["C", "4a", 0, 0.0262, 0.6879], ["C", "4a", 0, 0.0517, 0.2347], ["C", "4a", 0, 0.1512, 0.212], ["C", "4a", 0, 0.1703, 0.1435], ["C", "4a", 0, 0.2082, 0.8549], ["C", "4a", 0, 0.2674, 0.6314], ["C", "4a", 0, 0.2719, 0.1146], ["C", "4a", 0, 0.28, 0.8039], ["C", "4a", 0, 0.3349, 0.9369], ["C", "4a", 0, 0.3507, 0.3227], ["C", "4a", 0, 0.3557, 0.009], ["C", "4a", 0, 0.3637, 0.1485], ["C", "4a", 0, 0.3818, 0.8208], ["C", "4a", 0, 0.4096, 0.8882], ["C", "4a", 0, 0.4494, 0.0408], ["C", "4a", 0, 0.4524, 0.1107], ["N", "4a", 0, 0.0926, 0.0976], ["N", "4a", 0, 0.2345, 0.9197], ["N", "4a", 0, 0.2734, 0.5727], ["N", "4a", 0, 0.2713, 0.0469], ["N", "4a", 0, 0.3258, 0.3792], ["H", "4a", 0, 0.0363, 0.2884], ["H", "4a", 0, 0.0613, 0.5813], ["H", "4a", 0, 0.1053, 0.7022], ["H", "4a", 0, 0.1277, 0.8452], ["H", "4a", 0, 0.2141, 0.2471], ["H", "4a", 0, 0.2569, 0.7515], ["H", "4a", 0, 0.3658, 0.2032], ["H", "4a", 0, 0.4399, 0.7823], ["H", "4a", 0, 0.4884, 0.9026], ["H", "4a", 0, 0.4745, 0.6357], ["H", "4a", 0, 0.4813, 0.5115], ["Cl", "4a", 0, 0.0125, 0.447]], "relaxed_in": "r²SCAN+rVV10", "before_relaxation": {"source": "a measured one from the Crystallography Open Database", "space_group": "Cmc2_1", "cell": {"a": 6.436, "b": 13.337, "c": 19.6}, "sites": [["Pt", "4a", 0, 0.1452, 0], ["Au", "4a", 0, 0.2959, 0.4747], ["C", "4a", 0, 0.0008, 0.6184], ["C", "4a", 0, 0.0236, 0.6881], ["C", "4a", 0, 0.0527, 0.2359], ["C", "4a", 0, 0.152, 0.2148], ["C", "4a", 0, 0.1704, 0.1452], ["C", "4a", 0, 0.212, 0.8519], ["C", "4a", 0, 0.2581, 0.631], ["C", "4a", 0, 0.2725, 0.1163], ["C", "4a", 0, 0.2845, 0.8], ["C", "4a", 0, 0.3358, 0.9359], ["C", "4a", 0, 0.3518, 0.3197], ["C", "4a", 0, 0.357, 0.0097], ["C", "4a", 0, 0.3654, 0.15], ["C", "4a", 0, 0.3835, 0.8178], ["C", "4a", 0, 0.4111, 0.8877], ["C", "4a", 0, 0.4483, 0.0412], ["C", "4a", 0, 0.4508, 0.1123], ["N", "4a", 0, 0.0971, 0.0976], ["N", "4a", 0, 0.2384, 0.9171], ["N", "4a", 0, 0.2708, 0.5786], ["N", "4a", 0, 0.2724, 0.047], ["N", "4a", 0, 0.3294, 0.375], ["H", "4a", 0, 0.0372, 0.2832], ["H", "4a", 0, 0.0532, 0.5856], ["H", "4a", 0, 0.0915, 0.7026], ["H", "4a", 0, 0.1429, 0.8401], ["H", "4a", 0, 0.2054, 0.2469], ["H", "4a", 0, 0.2651, 0.7534], ["H", "4a", 0, 0.3684, 0.1984], ["H", "4a", 0, 0.4338, 0.7835], ["H", "4a", 0, 0.4796, 0.901], ["H", "4a", 0, 0.4862, 0.6349], ["H", "4a", 0, 0.4915, 0.5154], ["Cl", "4a", 0, 0.0073, 0.4455]]}}, "values": {"formation_energy_eV_per_atom": 0.075, "energy_above_hull_meV_per_atom": 295, "cohesive_energy_eV_per_atom": 5.26, "band_gap_eV": 1.51, "gap_is_direct": false, "least_direct_gap_eV": 1.58, "density_g_per_cm3": 2.86, "volume_Å3_per_atom": 11.49, "magnetic_order": "none", "formation_energy_with_spin_orbit_eV_per_atom": 0.077, "band_gap_with_spin_orbit_eV": 1.39, "least_direct_gap_with_spin_orbit_eV": 1.45, "covalent_groups_of_non_metals_per_formula_unit": {"C15H11N3": 1, "CN": 2}, "dimensions_of_bonding": 0, "is_polar": true, "nearest_neighbours_Å": {"C–H": 1.08, "C–N": 1.17, "Pt–N": 1.93, "Au–N": 1.95, "Pt–Cl": 2.31}, "neighbours": {"Pt": "3 N (1 at 1.93 and 2 at 2.02 Å) and 1 Cl at 2.31 Å [PtN₃Cl square, angles 81 to 99°]", "Au": "2 N at 1.95 and 1.96 Å (178° apart)", "C1 and C6": "1 H at 1.08 Å, 1 N at 1.33 to 1.34 Å and 1 C at 1.39 Å (N–C–C 122°)", "C2, C3, C4, C9, C13, C14, C15, C16 and C17": "1 H at 1.08 to 1.09 Å and 2 C at 1.38 to 1.39 Å (C–C–C 118 to 121°)", "C5, C8, C10 and C12": "1 N at 1.34 to 1.37 Å and 2 C at 1.38 to 1.46 Å", "C7 and C11": "1 N at 1.17 Å", "N1, N2 and N4": "2 C at 1.33 to 1.37 Å (119 to 124° apart) and 1 Pt at 1.93 to 2.02 Å", "N3 and N5": "1 C at 1.17 Å and 1 Au at 1.95 to 1.96 Å (C–N–Au 175°)", "H1, H2, H3, H4, H5, H6, H7, H8, H9, H10 and H11": "1 C at 1.08 to 1.09 Å", "Cl": "1 Pt at 2.31 Å"}, "shortest_distances_of_other_pairs_Å": {"Pt–Au": 3.29}, "lowest_mixture_of_other_formulas": [{"formula": "C", "share_of_atoms": 0.442}, {"formula": "Pt(NH3)4Cl2·4NH3", "space_group": "P2_1/c", "share_of_atoms": 0.292, "formation_energy_eV_per_atom": -0.471, "structure_is_from": "the Materials Project"}, {"formula": "C3H6N6", "space_group": "P2_1/c", "share_of_atoms": 0.153, "formation_energy_eV_per_atom": -0.23}, {"formula": "NH4Cl", "space_group": "P-43m", "share_of_atoms": 0.067, "formation_energy_eV_per_atom": -0.706, "structure_is_from": "the Materials Project"}, {"formula": "Au", "share_of_atoms": 0.028}, {"formula": "Pt", "share_of_atoms": 0.019}], "energy_above_that_mixture_meV_per_atom": 295}, "measured": ["Measured at 100 K: a = 6.436 Å, b = 13.337 Å and c = 19.600 Å (Hayoun et al., Inorganic Chemistry, 2006; COD 4332773). The relaxed volume is 1.7% smaller. In the measured cell, the relaxed fractional coordinates put every atom but H within 0.13 Å of its measured place, and every H within 0.23 Å. A measured place of H is often rough, above all where it was found with X-rays, which hardly see H and put it too near the atom that it is bonded to. One C atom's nearest neighbours in the measured crystal include N at 1.04 Å, and in the relaxed one those two lie 1.17 Å apart."], "notes_on_the_results": {"notes": ["DFT reaches this structure both by itself and after a learned potential has taken the relaxation's first steps. No distortion of lower symmetry was looked for, except any that an order of spins or orbitals brings, so the crystal may be unstable against one.", "The strongest bonds, judged by their lengths, form separate PtC₁₅N₃H₁₁Cl and AuC₂N₂ groups, and the shortest contact between those is H–H at 2.23 Å. That joins two of one kind of part, and not parts of different kinds. Between atoms other than H it is C–C at 3.21 Å.", "The formation energy is relative to fcc Pt, fcc Au, graphite, N₂ molecules, H₂ molecules and Cl₂ molecules.", "No moments survive from a start with parallel spins.", "The band gap is indirect, from the zone-boundary point k = (0, 1, 0) to Γ. The least direct gap lies at Γ. Here k is in the reciprocal axes of the conventional cell.", "Its band edges weren't searched for again with spin–orbit coupling, so its gap with that may be too wide.", "In our tests on crystals of molecules, so narrow a gap in r²SCAN+rVV10 was typically 25 to 40% narrower than HSE06's."]}, "run_times": {"relaxation_and_ground_state": ["The learned potential PET-MAD, first guess at the structure, which DFT may not use (72 atoms): 73 s on 4 vCPUs (AMD EPYC).", "r²SCAN+rVV10 single point, 3 runs (72 atoms, 12 k-points): from 12 s to 41 s (spin-polarised) on 16 vCPUs (Intel Xeon), summing to 81 s.", "r²SCAN+rVV10 relaxation, 3 runs (72 atoms): from 28 s (48 k-points, 2 steps) to 78 s (12 k-points, 10 steps) on 16 vCPUs (Intel Xeon), summing to 2.5 min.", "r²SCAN+rVV10 single point with band energies, 2 runs (72 atoms, 12 k-points): 26 s (bands at 8 k-points) and 40 s (bands at 31 k-points) on 16 vCPUs (Intel Xeon).", "r²SCAN+rVV10+SOC single point with band energies (72 atoms, 12 k-points, bands at 9 k-points): 70 s on 16 vCPUs (Intel Xeon).", "Together these used 1.7 vCPU-hours."]}}